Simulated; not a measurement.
{"formula": "CdZnS2", "space_group": "Cm", "property": "Raman spectrum", "method": {"name": "harmonic modes at Γ, from force constants, Born charges and Raman tensors by perturbation theory in r²SCAN, with Placzek's formula for a powder's areas at 532 nm and 300 K, off resonance", "program": "The DFT code, with our own scripts for the modes, their symmetries and their areas", "known_error": "In our tests on 40 insulators, half of 110 measured Raman lines were met within 1.4%, and nine in ten within 7%; the line of largest area was the one that is measured strongest in 8 of 10 crystals (whose spectra we took from memory), and no efficiency was set against a measured one."}, "notes": ["Strongest means of largest area. Widths aren't calculated, and a narrow line may stand taller.", "Only a few kinds of bond are examined in naming a mode's motion, so it may also stretch others.", "Stability away from Γ wasn't calculated.", "The remaining notes are on the crystal's structure and ground state.", "The gap in r²SCAN is typically 20 to 30% too narrow, by our tests."], "caution": "Some of these results are doubtful; see the notes after them.", "structure": {"cell": {"a": 13.169, "b": 3.954, "c": 6.942, "beta": 99.64}, "sites": [["Cd", "2a", 0, 0, 0], ["Cd", "2a", 0.2431, 0, 0.7322], ["Zn", "2a", 0.4918, 0, 0.4828], ["Zn", "2a", 0.7483, 0, 0.245], ["S", "2a", 0.1955, 0, 0.0718], ["S", "2a", 0.4381, 0, 0.7856], ["S", "2a", 0.6717, 0, 0.5258], ["S", "2a", 0.9286, 0, 0.3181]], "relaxed_in": "r²SCAN", "starting_structure": "a calculated one from the Alexandria database"}, "values": {"lines_allowed_by_symmetry": 21, "strongest_line_cm-1": 67, "strongest_line_percent_of_area": 21, "strongest_line_efficiency_1e-9_per_cm_per_sr": 58, "total_efficiency_1e-9_per_cm_per_sr": 280, "lines": [{"frequency_cm-1": 45, "symmetry": "A″", "area_percent_of_strongest": null, "kinetic_energy_and_motion": "Cd 81%, S 16%"}, {"frequency_cm-1": 53, "symmetry": "A′", "area_percent_of_strongest": 3, "kinetic_energy_and_motion": "Cd 61%, Zn 21%, S 19%"}, {"frequency_cm-1": 67, "symmetry": "A″", "area_percent_of_strongest": 100, "kinetic_energy_and_motion": "Zn 45%, Cd 38%, S 17%"}, {"frequency_cm-1": 77, "symmetry": "A″", "area_percent_of_strongest": 2, "kinetic_energy_and_motion": "Zn 76%, S 20%"}, {"frequency_cm-1": 83, "symmetry": "A′", "area_percent_of_strongest": 10, "kinetic_energy_and_motion": "Cd 67%, Zn 22%"}, {"frequency_cm-1": 89, "symmetry": "A′", "area_percent_of_strongest": 46, "kinetic_energy_and_motion": "Zn 51%, Cd 35%"}, {"frequency_cm-1": 152, "symmetry": "A′", "area_percent_of_strongest": 16, "kinetic_energy_and_motion": "Cd 53%, Zn 40%"}, {"frequency_cm-1": 162, "symmetry": "A′", "area_percent_of_strongest": 14, "kinetic_energy_and_motion": "Zn 58%, Cd 35%"}, {"frequency_cm-1": 177, "symmetry": "A′", "area_percent_of_strongest": 5, "kinetic_energy_and_motion": "Zn 78%, Cd 17%"}, {"frequency_cm-1": 241, "symmetry": "A″", "area_percent_of_strongest": 40, "kinetic_energy_and_motion": "S 74%"}, {"frequency_cm-1": 247, "symmetry": "A′", "area_percent_of_strongest": 32, "kinetic_energy_and_motion": "S 74%"}, {"frequency_cm-1": 253, "symmetry": "A′", "area_percent_of_strongest": 28, "kinetic_energy_and_motion": "S 71%, Zn 21%; stretches Zn–S"}, {"frequency_cm-1": 257, "symmetry": "A″", "area_percent_of_strongest": "<1", "kinetic_energy_and_motion": "S 83%"}, {"frequency_cm-1": 265, "symmetry": "A′", "area_percent_of_strongest": 20, "kinetic_energy_and_motion": "S 82%"}, {"frequency_cm-1": 273, "symmetry": "A″", "area_percent_of_strongest": 14, "kinetic_energy_and_motion": "S 82%; stretches Zn–S"}, {"frequency_cm-1": 276, "symmetry": "A″", "area_percent_of_strongest": 4, "kinetic_energy_and_motion": "S 81%, Zn 17%; stretches Zn–S"}, {"frequency_cm-1": 283, "symmetry": "A′", "area_percent_of_strongest": 5, "kinetic_energy_and_motion": "S 91%"}, {"frequency_cm-1": 293, "symmetry": "A′", "area_percent_of_strongest": 56, "kinetic_energy_and_motion": "S 87%; stretches Zn–S"}, {"frequency_cm-1": 314, "symmetry": "A′", "area_percent_of_strongest": 30, "kinetic_energy_and_motion": "S 91%; stretches Zn–S"}, {"frequency_cm-1": 318, "symmetry": "A′", "area_percent_of_strongest": 40, "kinetic_energy_and_motion": "S 93%; stretches Zn–S"}, {"frequency_cm-1": 322, "symmetry": "A′", "area_percent_of_strongest": 23, "kinetic_energy_and_motion": "S 95%; stretches Zn–S"}], "optical_modes_by_where_symmetry_allows_them": {"Raman and infrared": "14A′ + 7A″"}, "mean_electronic_permittivity": 5.5}, "ground_state": {"method": "r²SCAN", "program": "dft", "energy_above_hull_meV_per_atom": 14, "magnetic_order": "none"}, "notes_on_the_results": {"notes": ["Its lines under 50 cm⁻¹ aren't counted among the strongest, in the shares or in the efficiencies. They lie close to the laser's own line, and their areas go nearly as the inverse square of an unsure frequency. As calculated, and in percent of the strongest line above 50 cm⁻¹, the area is under 1 at 45 cm⁻¹.", "In the vibration at 67 cm⁻¹, with the largest move of an atom taken as 0.1 Å, the first-order changes of length include −0.02 to +0.02 Å for Zn–S (2.33 to 2.36 Å long, and changing most at 2.36) and −0.03 to +0.03 Å for Cd–S (2.53 to 2.54 Å long).", "For the three strongest lines above 50 cm⁻¹, the sites with at least 15% of the kinetic energy are: Zn2 (27%), Cd2 (25%) and Zn1 (18%) in the A″ line at 67 cm⁻¹; S1 (32%), S3 (27%) and S4 (19%) in the A′ line at 293 cm⁻¹; Zn2 (28%), Zn1 (23%), Cd2 (18%) and Cd1 (17%) in the A′ line at 89 cm⁻¹. An element's sites are numbered in the structure's order.", "With a least direct gap of only 1.94 eV in r²SCAN, the Raman strengths are rough, and in our test a gap of 1.2 eV gave ZnO the wrong strongest line. They grow fast as a gap narrows, so any error in the gap shows in them, and a laser of 2.33 eV that is near the real gap, or above it, gives other strengths, by resonance.", "Polar modes are given at their transverse frequencies, with only the Raman area that is scattered within about 15 cm⁻¹ of those. Their longitudinal and oblique waves scatter at other frequencies, up to 331 cm⁻¹, and are left out of the lines, the total and the shares.", "The remaining notes are on the crystal's structure and ground state.", "Another structure of this formula, one built by analogy in space group I-42d, lies 6 meV per atom below the crystal."]}, "run_times": {"this_property": ["r²SCAN DFPT Γ-point phonons, permittivity and Born charges with their ground state (8 atoms, 80 k-points, further k-points of its own for the field's response): 95 s on 16 vCPUs (Intel Xeon).", "r²SCAN DFPT Raman tensors and χ⁽²⁾ with their ground state (8 atoms, 144 k-points, 726-point k-mesh for the density and further k-points of its own for the field's response): 2.9 min on 16 vCPUs (AMD EPYC).", "Together these used 72 vCPU-minutes."]}}